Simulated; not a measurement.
{"formula": "Cs4PuF7", "space_group": "C2/m", "property": "magnetic ground state among collinear orders", "method": {"name": "r²SCAN+U (U = 1 eV on Pu)", "program": "dft", "known_error": "Our tests don't give its error for the magnetic order of a compound of Np or Pu, and it can choose the wrong order, or give one to a crystal that really has none."}, "notes": ["The moments are spins alone, and a site's is that within a sphere whose radius is about 0.4 of its atom's shortest bond.", "The values with spin–orbit coupling rest on a further run, with no atom moved and the spins started along c. All the others leave it out. A small change in an actinide's spin doesn't show that the coupling matters little.", "The moments on plutonium are the spins alone, without the orbital moment, which opposes the spin and is usually as large or larger. The real moments on plutonium, and their order, may be quite different, or they may vanish. With five 5f electrons plutonium's real moment is about 1 μB at most, and with six it is zero, so a larger spin here doesn't mean a larger real moment.", "With spin–orbit coupling a gap in r²SCAN+U is usually too narrow, so it needn't be nearer the real one than the gap without."], "caution": "Some of these results are doubtful; see the notes after them.", "values": {"magnetic_order": "ferromagnetic", "kind_of_order_is_decided_in_this_method": false, "net_moment_μB_per_formula_unit": 5.0, "magnetisation_T": 0.18, "site_moments_μB": {"Pu": 4.35}, "with_spin_orbit": {"sizes_of_spin_moments_μB": {"Pu": 4.2}, "net_spin_moment_μB_per_formula_unit": 4.86}, "without_it_on_the_same_k_points": {"sizes_of_spin_moments_μB": {"Pu": 4.35}, "net_spin_moment_μB_per_formula_unit": 5.0}, "list_of_orders": [{"order": "parallel spins", "energy_meV_per_magnetic_atom": 0}, {"order": "spins opposed in none of the Pu–Pu pairs at 4.64 Å, all at 6.65 Å and all at 11.13 Å", "energy_meV_per_magnetic_atom": 0.0}, {"order": "spins opposed in none of the Pu–Pu pairs at 4.64 Å, all at 6.65 Å and none at 11.13 Å", "energy_meV_per_magnetic_atom": 0.1}, {"order": "spins opposed in all of the Pu–Pu pairs at 4.64 Å, none at 6.65 Å and half at 11.13 Å", "energy_meV_per_magnetic_atom": 0.2}]}, "structure": {"cell": {"a": 21.975, "b": 4.641, "c": 6.653, "beta": 108.5}, "sites": [["Cs", "4i", 0.2973, 0, 0.8157], ["Cs", "4i", 0.4104, 0, 0.4586], ["Pu", "2a", 0, 0, 0], ["F", "2b", 0, 0.5, 0], ["F", "4i", 0.0466, 0, 0.7435], ["F", "4i", 0.0995, 0, 0.2463], ["F", "4i", 0.2812, 0, 0.2448]], "relaxed_in": "r²SCAN+U (U = 1 eV on Pu)", "starting_structure": "a calculated one from the Alexandria database"}, "ground_state": {"method": "r²SCAN+U", "program": "dft", "energy_above_hull_meV_per_atom": 74}, "notes_on_the_results": {"notes": ["By their coarse meshes of k-points, the list's energies can be several meV off.", "The lowest orders that were compared lie within 1 meV per magnetic atom of each other, so in this method the crystal would order only below about 10 K, if at all, unless other pairs of spins couple more strongly.", "The magnetic order is undecided, since the lowest states are too close to rank with confidence. One of them has opposed spins and no net moment, and the values are for another. The pairs that F bridges at over 140° are Pu–F–Pu at 4.64 Å (180°).", "This is the lowest state found from six collinear starts. The list's distances and energies, per Pu, are from rougher runs with fewer k-points, on the structure relaxed from parallel spins. With the full k-points, and relaxed only where that promised a gain, the best other state lies within 0.1 meV per Pu of it. In the rougher runs, an opposed order at +0.2 meV per Pu has a gap in r²SCAN+U that is 0.09 eV wider than parallel spins'. The list leaves out further states, from +0.2 up.", "The electrons with a U may settle in several states, and this is the lowest that a search found in this cell."]}}